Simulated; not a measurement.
{"formula": "VMo5Cr4", "space_group": "P4/mmm", "property": "relaxed structure and formation energy", "method": {"name": "r²SCAN", "program": "dft", "known_error": "On magnetic metals in our tests, it missed measured formation enthalpies by 0.08 eV per atom and volumes by 2% on average. Its competing phases and elements may have used any of our builds. Put on one zero, their energies agreed within 0.13 meV per atom in nine of ten, but about one magnetic run in fifty ended in another state."}, "notes": ["A learned potential took the relaxation's first steps, and DFT finished it. No distortion of lower symmetry was looked for, except any that an order of spins or orbitals brings, so the crystal may be unstable against one.", "The hull is built from a list of measured and predicted phases of these elements, in the same method. Most of those were relaxed by a learned potential and then loosely by DFT, which in a few left the potential's cell as it was.", "In our tests the cohesive energies of 22 transition metals missed by 0.4 eV per atom on average, and a compound carries its elements' errors in proportion.", "The states at the Fermi level are averaged over about 0.1 eV.", "A label such as Mo1 counts that element's sites, in the structure's order.", "The formation energy is relative to bcc V, bcc Mo and antiferromagnetic bcc Cr.", "Our list of phases has no other structure of this formula, so none was compared.", "r²SCAN puts the magnetic metals Cr, Fe and Co too low in energy beside many of their compounds, so one that has been made can seem unstable, most of all where that element is among its competing phases. In our tests, the formation energies of CoSb, Co₂P, Zr₂Co, HfCo₂, FeGe, FeSi and Cr₃Si lay about 0.1 to 0.2 eV per atom above measured ones, but those of Pt's alloys with Cr or Fe (CrPt₃, FePt, FePt₃ and Fe₃Pt) lay about as far below."], "caution": "Some of these results are doubtful; see the notes after them.", "structure": {"cell": {"a": 3.019, "c": 15.103}, "sites": [["V", "1a", 0, 0, 0], ["Mo", "1d", 0.5, 0.5, 0.5], ["Mo", "2h", 0.5, 0.5, 0.1022], ["Mo", "2h", 0.5, 0.5, 0.3011], ["Cr", "2g", 0, 0, 0.2017], ["Cr", "2g", 0, 0, 0.4005]], "relaxed_in": "r²SCAN", "before_relaxation": {"source": "a calculated one from the Alexandria database", "space_group": "P4/mmm", "cell": {"a": 3.029, "c": 15.189}, "sites": [["V", "1a", 0, 0, 0], ["Mo", "1d", 0.5, 0.5, 0.5], ["Mo", "2h", 0.5, 0.5, 0.1027], ["Mo", "2h", 0.5, 0.5, 0.3015], ["Cr", "2g", 0, 0, 0.2016], ["Cr", "2g", 0, 0, 0.4004]]}}, "values": {"formation_energy_eV_per_atom": 0.114, "energy_above_hull_meV_per_atom": 161, "cohesive_energy_eV_per_atom": 4.56, "band_gap_eV": 0.0, "states_at_fermi_level_per_eV_per_atom": 0.48, "unenhanced_sommerfeld_coefficient_mJ_per_K2_per_mol_of_atoms": 1.13, "density_g_per_cm3": 8.91, "volume_Å3_per_atom": 13.77, "magnetic_order": "ferrimagnetic", "kind_of_order_is_decided_in_this_method": false, "net_moment_μB_per_formula_unit": 1.01, "dimensions_of_bonding": 3, "is_polar": false, "nearest_neighbours_Å": {"Mo–Cr": 2.61, "V–Mo": 2.63}, "neighbours": {"V": "8 Mo at 2.63 Å, 4 V at 3.02 Å and 2 Cr at 3.05 Å", "Mo1": "8 Cr at 2.61 Å and 6 Mo (2 at 3.00 and 4 at 3.02 Å)", "Mo2": "4 Cr at 2.61 Å, 4 V at 2.63 Å and 6 Mo (1 at 3.00, 4 at 3.02 and 1 at 3.09 Å)", "Mo3": "8 Cr at 2.61 Å and 6 Mo (2 at 3.00 and 4 at 3.02 Å)", "Cr1": "8 Mo at 2.61 Å, 5 Cr (1 at 3.00 and 4 at 3.02 Å) and 1 V at 3.05 Å", "Cr2": "8 Mo at 2.61 Å and 6 Cr (1 at 3.00, 1 at 3.01 and 4 at 3.02 Å)"}, "lowest_mixture_of_other_formulas": [{"formula": "VMo5", "space_group": "Cmmm", "share_of_atoms": 0.6, "formation_energy_eV_per_atom": -0.078, "structure_is_from": "Alexandria"}, {"formula": "Cr", "share_of_atoms": 0.4}], "energy_above_that_mixture_meV_per_atom": 161}, "notes_on_the_results": {"notes": ["The magnetic order is undecided, since the lowest states are too close to rank with confidence. DFT often gives a metal weak moments that the real one lacks, so this one's may not be real."]}, "run_times": {"relaxation_and_ground_state": ["The learned potential PET-OMat, first guess at the structure, which DFT may not use (10 atoms): 12 s on 4 vCPUs (AMD EPYC).", "r²SCAN single point, 2 runs (10 atoms, spin-polarised): 23 s (64 k-points) and 54 s (256 k-points, light settings) on 4 vCPUs (AMD EPYC).", "r²SCAN relaxation, 2 runs (10 atoms, 288 k-points, spin-polarised): 15 s (5 steps) and 25 s (7 steps) on 16 vCPUs (AMD EPYC).", "r²SCAN relaxation (10 atoms, 288 k-points, 5 steps): 20 s on 4 vCPUs (AMD EPYC).", "r²SCAN single point, 93 runs: from 8 s (10 atoms, 256 k-points, light settings) to 48 s (10 atoms, 256 k-points, spin-polarised, light settings) on 4 vCPUs (AMD EPYC), summing to 41 min.", "r²SCAN single point, 3 runs (spin-polarised): from 13 s (10 atoms, 676 k-points) to 15 s (20 atoms, 128 k-points, light settings) on 16 vCPUs (AMD EPYC), summing to 42 s.", "r²SCAN single point with band energies (10 atoms, 676 k-points, bands at 162 k-points, spin-polarised): 23 s on 16 vCPUs (AMD EPYC).", "Together these used 3.3 vCPU-hours."]}}